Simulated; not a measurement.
{"formula": "AgCuF3", "space_group": "P6_3/mmc", "property": "effective masses", "method": {"name": "r²SCAN without spin–orbit coupling or phonons, as the bare bands' conductivity masses, averaged over each edge's carriers at 300 K", "program": "The DFT code and BoltzTraP2 26.3.1"}, "notes": ["A carrier's mass is the harmonic mean over directions.", "The distance to the next band is the least at one k-point, among the states within 0.1 eV of the edge.", "The masses are averaged over magnetic domains.", "The moments are held in their order, which a real crystal may have lost at 300 K. Another order, even of nearly the same energy, can halve or double a heavy mass.", "The remaining notes are on the crystal's structure and ground state.", "r²SCAN can choose the wrong magnetic order, or give one to a crystal that really has none."], "caution": "Some of these results are doubtful; see the notes after them.", "structure": {"cell": {"a": 3.567, "c": 12.639}, "sites": [["Ag", "2a", 0, 0, 0], ["Cu", "2c", "1/3", "2/3", 0.25], ["F", "2b", 0, 0, 0.25], ["F", "4f", "1/3", "2/3", 0.1036]], "relaxed_in": "r²SCAN", "starting_structure": "a calculated one from the Alexandria database"}, "values": {"electron_mass_mₑ": 3.0, "electron_masses_by_direction_mₑ": {"in the ab plane": 2.7, "along c": 4.0}, "electron_density_of_states_mass_mₑ": 2.8, "effective_density_of_conduction_states_at_300_K_per_cm3": 1.2e+20, "distance_to_the_next_conduction_band_of_its_spin_eV": 0.0, "hole_mass_mₑ": 7.6, "hole_masses_by_direction_mₑ": {"in the ab plane": 8.9, "along c": 5.8}, "hole_density_of_states_mass_mₑ": 15, "effective_density_of_valence_states_at_300_K_per_cm3": 1.5e+21, "distance_to_the_next_valence_band_of_its_spin_eV": 0.0}, "ground_state": {"method": "r²SCAN", "program": "dft", "energy_above_hull_meV_per_atom": 56, "magnetic_order": "antiferromagnetic"}, "notes_on_the_results": {"notes": ["The gap of these bands, 0.82 eV, is well under HSE06's, 2.83, but HSE06 can overstate the gaps of such compounds, so either may be the nearer.", "The magnetic cell is twice as large as the crystal's primitive cell. That folds the bands, so the next band can be the same one, brought from another wavevector.", "The remaining notes are on the crystal's structure and ground state.", "The crystal lies 56 meV per atom above another structure of this formula, one from the Materials Project in space group P-1.", "Without a U, the gap in r²SCAN of a compound with moments on an open d shell can be several times too narrow."], "on_the_method": {"known_error": "We have no test on magnets or on bands as narrow as its electrons' and holes', whose masses depend strongly on the functional, and whose real carriers often hop as small polarons."}}, "run_times": {"this_property": ["r²SCAN single point with band energies, 5 runs (20 atoms, 216 k-points, spin-polarised): from 41 s (bands at 50 k-points) to 2.2 min (bands at 320 k-points) on 16 vCPUs (Intel Xeon), summing to 6.6 min.", "BoltzTraP2, band interpolation and Boltzmann transport (20 atoms, 28 bands, 438 irreducible k-points): 9 s on 4 vCPUs (AMD EPYC).", "Together these used 1.8 vCPU-hours."]}}